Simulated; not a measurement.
{"formula": "Cs2Mn(SeO4)2·6H2O", "space_group": "P2_1/c", "property": "band gap and magnetic moments under pressure", "method": {"name": "r²SCAN+U (U = 1.7 eV on Mn), from cells of slightly less and more volume with the shape and atoms relaxed, at 0 K", "program": "dft", "known_error": "In our tests of r²SCAN on nine mostly stiff crystals without moments, the gap's dE/d ln V was on average 1.0 eV from the measured one and its dE/dP 7 meV per GPa, though a soft crystal's error per GPa can be many times that, and those tests say nothing of a magnet's slopes."}, "notes": ["The remaining notes are on the crystal's structure and ground state.", "In our tests on oxides of divalent Mn or Ni, the gap in r²SCAN with a U was mostly too narrow, by up to 1.8 eV.", "r²SCAN+U can choose the wrong magnetic order, or give one to a crystal that really has none."], "caution": "The crystal's structure or ground state is in some doubt; see the notes after the results.", "structure": {"cell": {"a": 6.507, "b": 13.134, "c": 9.559, "beta": 106.25}, "sites": [["Cs", "4e", 0.3516, 0.1478, 0.636], ["Mn", "2a", 0, 0, 0], ["H", "4e", 0.0145, 0.6839, 0.6548], ["H", "4e", 0.0755, 0.5983, 0.7742], ["H", "4e", 0.0961, 0.1297, 0.24], ["H", "4e", 0.3179, 0.0978, 0.2121], ["H", "4e", 0.3202, 0.64, 0.5213], ["H", "4e", 0.3415, 0.5627, 0.4031], ["Se", "4e", 0.2596, 0.643, 0.1001], ["O", "4e", 0.0073, 0.1114, 0.8272], ["O", "4e", 0.0402, 0.6843, 0.1371], ["O", "4e", 0.1659, 0.1121, 0.1648], ["O", "4e", 0.1997, 0.5709, 0.9538], ["O", "4e", 0.2986, 0.5678, 0.4934], ["O", "4e", 0.4051, 0.5747, 0.2377], ["O", "4e", 0.4053, 0.7408, 0.0773]], "relaxed_in": "r²SCAN+U (U = 1.7 eV on Mn)", "starting_structure": "a calculated one from the Materials Project"}, "values": {"gap_slope_with_pressure_meV_per_GPa": -98.3, "gap_slope_with_log_volume_eV": 2.25, "least_direct_gap_slope_with_log_volume_eV": 2.1, "log_moment_slope_with_log_volume": 0.0, "hydrostatic_bulk_modulus_GPa": 22.9}, "ground_state": {"method": "r²SCAN+U", "program": "dft", "energy_above_hull_meV_per_atom": 0, "band_gap_eV": 3.18, "magnetic_order": "ferromagnetic", "kind_of_order_is_decided_in_this_method": false}, "notes_on_the_results": {"notes": ["With 2% less and more volume (steps of 0.02 in ln V), and the shape and atoms relaxed, in the same magnetic order, the pressure changes by +0.48 and −0.44 GPa, which is a bulk modulus of 22.9 GPa. Each 1% of volume changes a by 0.36%, b by 0.32% and c by 0.26%, and the angles too.", "The r²SCAN+U gap changes by −44 meV when squeezed and by +46 meV when stretched, so dE/d ln V is 2.25 eV and dE/dP is −98.3 meV per GPa.", "The least direct gap changes by −41 meV when squeezed and by +43 meV when stretched, so its dE/d ln V is 2.10 eV and its dE/dP is −91.6 meV per GPa.", "The integral of the spin density's size, which is 0.16 μB per atom, changes by 0.00% when squeezed and by 0.00% when stretched, so d ln m/d ln V is 0.00. The net moment doesn't change.", "The remaining notes are on the crystal's structure and ground state.", "The magnetic order is undecided, since the lowest states are too close to rank with confidence."]}, "run_times": {"this_property": ["r²SCAN+U relaxation in a fixed cell, 7 runs (62 atoms, 48 k-points, spin-polarised): from 1.9 min (3 steps) to 3.8 min (6 steps) on 16 vCPUs (Intel Xeon), summing to 19 min.", "r²SCAN+U single point with band energies, 3 runs (62 atoms, 48 k-points, bands at 35 k-points, spin-polarised): 1.9 to 2.3 min each on 16 vCPUs (Intel Xeon), summing to 6.4 min.", "Together these used 6.6 vCPU-hours."]}}